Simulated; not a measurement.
{"formula": "CoGe4", "space_group": "I4/mmm", "property": "orbital make-up of the electronic states", "method": {"name": "r²SCAN, with Löwdin's projections of the states", "program": "our DFT code", "known_error": "In our tests on 61 crystals, our DFT code and VASP agreed within 0.05 eV on a centre and 1 point on a share nine times in ten, but another choice of orbitals often changes a share by 10 to 60% of itself, and typically moves a centre by 0.1 eV, or by 0.3 for an early metal's d and 0.7 for a metal's p."}, "notes": ["Our DFT code projects the states on free atoms' orbitals, made orthogonal by Löwdin's method, and our own script averages over energy, so counts and shares are approximate.", "A shell's centre is the mean energy of the middle 80% of its filled states, over all its element's atoms, and its marks are the means around their 10% and 90% points. Its count includes its share of the bonds, so a formally empty shell has one too.", "Energies are from the Fermi level, and states are counted down to −12 eV, or −17 for Ge 4s and Ge 4p. A shell may have gaps between its marks, so its centre is a mean and needn't be a level. Weight in a distant band can pull a mark far out, and the centre too.", "Densities of states are of both spins, and are converged to about 5%, except beside narrow peaks and in dips. Those at the Fermi level are averaged over about 0.1 eV, so beside a steep edge they take in its tail.", "The rest of the states lies in shells that aren't named, such as most elements' outer s, or in no orbital, as between the atoms. Most metals' empty p shells aren't projected on, so their neighbours' counts and shares take in part of that weight.", "The remaining notes are on the crystal's structure and ground state.", "r²SCAN puts the magnetic metals Cr, Fe and Co too low in energy beside many of their compounds, so one that has been made can seem unstable, most of all where that element is among its competing phases."], "caution": "The crystal's structure or ground state is in some doubt; see the notes after the results.", "structure": {"cell": {"a": 3.931, "c": 10.703}, "sites": [["Co", "2a", 0, 0, 0], ["Ge", "8g", 0, 0.5, 0.1319]], "relaxed_in": "r²SCAN", "starting_structure": "a guess, made by putting other elements into a structure that a learned potential had relaxed, and scaling its cell"}, "values": {"filled_shells": {"Co 3d": {"electrons_per_atom": 8.0, "centre_eV": -2.2, "lower_mark_eV": -4.3, "upper_mark_eV": -0.8}, "Ge 4s": {"electrons_per_atom": 1.4, "centre_eV": -8.86, "lower_mark_eV": -12.2, "upper_mark_eV": -3.4}, "Ge 4p": {"electrons_per_atom": 2.6, "centre_eV": -4.25, "lower_mark_eV": -9.9, "upper_mark_eV": -1.1}}, "states_at_the_fermi_level_per_eV_per_atom": 0.36, "mean_states_per_eV_per_atom_in_ranges_from_the_fermi_level": {"−1.5 to 0 eV": 0.5, "−0.3 to 0 eV": 0.48, "0 to 0.3 eV": 0.34, "0 to 1.5 eV": 0.4}, "shares_at_the_fermi_level_percent": {"Co 3d": 42, "Ge 4p": 39, "Ge 4s": 16, "the rest": 3}, "states_at_the_fermi_level_per_eV_per_atom_of_its_element": {"Co 3d": 0.75, "Ge 4s": 0.072, "Ge 4p": 0.18}}, "ground_state": {"method": "r²SCAN", "program": "our DFT code", "energy_above_hull_meV_per_atom": 147, "magnetic_order": "none"}, "notes_on_the_results": {"notes": ["Within 1.5 eV of the Fermi level the density of states, per eV and atom and averaged over about 0.1 eV, is highest (1.27) at the lower end of that range. Within 1.5 eV of the Fermi level it is lowest (0.32) at −0.65 eV.", "The remaining notes are on the crystal's structure and ground state.", "The crystal's relaxation moved far from the starting structure.", "The crystal's relaxation began in space group Ccce with 10 atoms in the primitive cell, and ended within 0.03 Å of the higher symmetry of space group I4/mmm.", "Another structure of this formula, one built by analogy in space group P3_121, lies 6 meV per atom below the crystal."]}, "run_times": {"this_property": ["Our DFT code, r²SCAN single point with density of states (10 atoms, 7×7×7 k-mesh, 2,028-point k-mesh for the density of states): 27 s on 16 vCPUs (AMD EPYC)."]}}